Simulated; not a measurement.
{"material": "amorphous Hf₅₄Si₂₉La₁₇ oxide", "family": "amorphous high-κ oxides", "design": {"base": "Hf", "second": "La", "second_percent": 17, "third": "Si", "third_percent": 29, "fourth": null, "fourth_percent": 0, "nitrogen": 0}, "nominal_atomic_percent": {"Hf": 18.52, "La": 5.83, "O": 65.69, "Si": 9.95}, "method": "One cell of this glass, which learned potentials quenched from the melt and DFT then relaxed. One cell's values scatter about the glass's. Springs kept the hot anions from pairing. So fast a quench leaves more disorder than a real glass has, and the composition may really crystallise or unmix. VASP then calculated the cells in r²SCAN+rVV10 at one k-point, without spin. A cell counts as relaxed if no force is over 0.15 eV/Å. A learned potential proposes how the ions follow a strain or a field, and directions in which it slides are pinned. That can leave one cell's modulus a fifth too high. The moduli are Voigt's averages, an upper bound. Neighbours are counted within 1.32 times the cation's usual distance to its three nearest anions, and their means are over the cations. The mean bond length averages each kind of bond's median. The formation energy is from the elements' crystals and molecules, whose runs had their own cutoff and k-meshes, with no correction. The electrons' responses are plain r²SCAN's. The spectrum is of independent electrons on a finer mesh, with the empty bands raised by HSE06's shift. Tauc's line is fitted where α is 30,000 to 200,000 per cm, and no gap is given where it ends well below the cells' lowest transitions. The index is at 633 nm, from ε∞ in a finite field, with that spectrum's dispersion.", "check_against_measurements": {"summary": "Against measurements on dense films and bulk glasses of oxides and oxynitrides, this method's mean error, and its root-mean-square error in a change, were: density 1% low and 5% (45 cases); Young's modulus 18% low and 21% (29 cases); index 1% high and 3% (34 cases); dielectric constant κ 3% low and 37% (76 cases); Tauc gap 13% low and 23% (31 cases, and 1 with no value). Over amorphous materials of all sorts, they were 1% high and 2% for 50 bond lengths, and 1% high and 13% for 53 coordination numbers. No formation energy or thermal conductivity was compared.", "properties": {"density": {"bar": "met", "least_change_taken_as_resolved": "12%"}, "Young's modulus": {"bar": "missed, with an error in a change of 21% (23% among films), against a bar of 11% and 64% for predicting no change", "least_change_taken_as_resolved": "26%"}, "refractive index": {"bar": "missed, with an error in a change of 4.1% among films, against a bar of 3.5% and 19% for predicting no change", "least_change_taken_as_resolved": "7%"}, "dielectric constant κ": {"bar": "missed, with an error in a change of 37% (45% among films), against a bar of 15% and 90% for predicting no change", "least_change_taken_as_resolved": "57%"}, "Tauc gap": {"bar": "missed, with an error in a change of 23%, against a bar of 9% and 39% for predicting no change", "least_change_taken_as_resolved": "26%"}, "mean bond length": {"bar": "missed, with an error in a change of 2.7% among films, against a bar of 2% and 22% for predicting no change", "least_change_taken_as_resolved": "4%"}, "mean coordination number": {"bar": "missed, with an error in a change of 13% (15% among films), against a bar of 10% and 69% for predicting no change", "least_change_taken_as_resolved": "17%"}}}, "atoms_in_the_cell": {"Hf": 18, "La": 6, "O": 65, "Si": 10}, "density_g_per_cm3": 6.68, "youngs_modulus_gpa": 88.196, "mean_coordination": 5.588, "mean_bond_length_angstrom": 2.093, "formation_energy_ev_per_atom": -3.484, "bulk_modulus_gpa": 94.69, "shear_modulus_gpa": 32.792, "failures": [], "structure_from_the_learned_potential": {"cubic_cell_side_angstrom": 10.997, "positions_angstrom": {"Hf": [[3.122, 2.951, 7.48], [4.584, 6.701, 7.306], [2.745, 4.363, 0.043], [6.315, 6.79, 10.92], [7.59, 3.647, 0.864], [5.826, 1.389, 3.079], [9.346, 7.927, 2.53], [3.254, 10.3, 3.815], [5.565, 4.242, 9.008], [9.626, 7.776, 5.831], [4.527, 1.612, 10.763], [3.338, 7.37, 10.824], [7.472, 7.943, 8.294], [3.87, 6.803, 2.903], [1.262, 5.656, 8.224], [1.904, 7.962, 5.646], [10.788, 3.265, 10.856], [10.662, 10.89, 4.891]], "La": [[10.647, 3.484, 5.517], [7.318, 10.417, 0.571], [1.825, 2.161, 2.687], [0.677, 0.14, 8.032], [4.31, 9.989, 8.008], [6.894, 5.063, 3.859]], "O": [[6.696, 1.069, 4.79], [4.914, 7.631, 1.202], [5.564, 0.688, 1.198], [4.241, 4.877, 3.482], [5.777, 0.53, 9.372], [3.947, 1.214, 3.707], [10.305, 1.697, 3.841], [0.149, 1.336, 6.305], [8.316, 6.927, 10.02], [8.36, 6.47, 6.993], [5.828, 8.293, 7.145], [0.717, 10.717, 10.705], [10.064, 6.845, 0.994], [8.825, 6.774, 4.102], [10.544, 8.431, 9.99], [3.247, 10.994, 10.266], [10.553, 1.762, 1.32], [6.071, 3.098, 10.589], [1.146, 3.897, 1.182], [10.404, 1.921, 9.263], [9.281, 10.673, 9.823], [6.408, 10.974, 7.0], [7.111, 5.59, 1.317], [3.284, 9.499, 5.778], [2.84, 6.03, 1.409], [1.299, 3.847, 9.613], [2.741, 1.001, 7.647], [1.686, 4.087, 4.213], [9.183, 4.314, 10.867], [5.457, 2.48, 7.674], [2.491, 7.264, 7.416], [1.37, 3.985, 7.058], [8.934, 8.853, 7.363], [2.185, 6.098, 9.913], [8.239, 1.753, 10.913], [3.747, 3.442, 5.666], [3.186, 6.193, 5.247], [8.358, 4.228, 5.663], [9.674, 9.609, 1.213], [6.281, 3.201, 2.531], [1.481, 0.102, 4.119], [10.606, 6.03, 9.2], [0.449, 9.373, 6.215], [7.444, 4.202, 8.208], [8.113, 0.84, 2.456], [2.599, 8.226, 3.612], [8.018, 1.489, 8.265], [5.695, 7.312, 3.841], [6.653, 8.732, 10.052], [3.869, 4.932, 7.952], [3.744, 3.057, 9.514], [3.477, 2.699, 1.066], [10.166, 8.97, 4.051], [7.161, 9.346, 4.925], [0.242, 6.654, 6.174], [4.736, 5.446, 10.645], [8.857, 3.405, 2.499], [7.447, 8.622, 2.368], [2.554, 10.901, 1.815], [6.07, 5.461, 6.243], [5.266, 9.899, 3.252], [6.107, 6.301, 8.799], [8.875, 0.042, 5.789], [2.141, 8.773, 0.403], [4.134, 7.976, 9.124]], "Si": [[9.38, 1.86, 2.486], [2.22, 10.359, 0.362], [7.321, 10.847, 5.6], [6.433, 1.256, 8.061], [9.906, 6.918, 10.361], [6.363, 8.771, 3.62], [10.353, 9.814, 10.782], [3.165, 4.591, 4.706], [7.566, 5.031, 6.847], [8.95, 1.307, 9.561]]}}, "structure_relaxed_by_dft": {"cubic_cell_side_angstrom": 11.009, "positions_angstrom": {"Hf": [[3.316, 3.012, 7.357], [4.732, 6.771, 7.431], [2.662, 4.363, 0.015], [6.359, 6.808, 0.031], [7.548, 3.61, 0.945], [5.782, 1.38, 3.079], [9.38, 7.938, 2.622], [3.269, 10.304, 3.777], [5.618, 4.275, 9.082], [9.629, 7.76, 5.926], [4.484, 1.636, 10.722], [3.377, 7.352, 10.745], [7.566, 7.982, 8.418], [3.738, 6.809, 2.846], [1.232, 5.667, 8.151], [1.922, 7.974, 5.575], [10.724, 3.306, 10.913], [10.747, 10.842, 5.015]], "La": [[10.669, 3.414, 5.521], [7.263, 10.419, 0.653], [1.724, 2.037, 2.592], [0.863, 0.267, 8.165], [4.357, 10.055, 7.916], [6.846, 5.096, 3.902]], "O": [[6.608, 1.042, 4.815], [4.869, 7.667, 1.171], [5.512, 0.744, 1.164], [4.189, 4.875, 3.313], [5.762, 0.554, 9.356], [3.897, 1.231, 3.674], [10.313, 1.618, 3.88], [0.126, 1.306, 6.392], [8.35, 6.936, 10.154], [8.45, 6.487, 7.135], [5.973, 8.346, 7.225], [0.667, 10.738, 10.795], [10.114, 6.844, 1.109], [8.771, 6.82, 4.197], [10.521, 8.443, 10.093], [3.137, 0.046, 10.162], [10.497, 1.752, 1.349], [6.033, 3.093, 10.656], [1.091, 3.916, 1.204], [10.408, 1.891, 9.369], [9.221, 10.66, 9.926], [6.478, 10.982, 7.021], [7.093, 5.567, 1.408], [3.363, 9.456, 5.722], [2.726, 6.084, 1.289], [1.196, 3.877, 9.655], [2.885, 1.053, 7.525], [1.65, 3.828, 4.151], [9.108, 4.343, 10.941], [5.526, 2.503, 7.655], [2.664, 7.093, 7.196], [1.482, 3.974, 7.057], [8.958, 8.909, 7.394], [2.382, 6.035, 9.692], [8.2, 1.761, 10.962], [3.847, 3.596, 5.543], [2.759, 6.162, 4.761], [8.421, 4.276, 5.694], [9.66, 9.617, 1.315], [6.267, 3.204, 2.596], [1.481, 0.068, 4.093], [10.685, 6.051, 9.331], [0.579, 9.44, 6.355], [7.459, 4.233, 8.232], [8.051, 0.848, 2.499], [2.561, 8.336, 3.524], [8.055, 1.493, 8.311], [5.555, 7.343, 3.822], [6.68, 8.745, 10.153], [4.115, 4.904, 7.851], [3.735, 3.11, 9.467], [3.379, 2.68, 0.989], [10.317, 8.879, 4.166], [7.08, 9.331, 4.921], [0.253, 6.681, 6.343], [4.775, 5.484, 10.677], [8.848, 3.384, 2.576], [7.441, 8.556, 2.389], [2.61, 10.837, 1.756], [6.189, 5.6, 6.242], [5.301, 9.961, 3.164], [6.18, 6.352, 8.904], [8.871, 10.992, 5.672], [2.145, 8.756, 0.235], [4.115, 8.067, 9.042]], "Si": [[9.355, 1.831, 2.554], [2.209, 10.341, 0.301], [7.305, 10.833, 5.571], [6.479, 1.266, 8.063], [9.942, 6.913, 10.482], [6.312, 8.762, 3.597], [10.316, 9.827, 10.876], [3.08, 4.547, 4.5], [7.633, 5.074, 6.881], [8.944, 1.279, 9.635]]}}, "run_times": ["melt and quench on the learned potential PET-MAD-S 1.6 (with VASP's single points, to correct its pressure), 6 runs (99 to 102 atoms): 6,871 to 7,518 s each on 4 vCPUs (AMD EPYC).", "r²SCAN+rVV10 relaxation in VASP, 6 runs (99 to 102 atoms): 841 to 6,622 s each on 16 vCPUs (AMD EPYC, Intel Xeon).", "r²SCAN response to a field in VASP, 4 runs (99 to 102 atoms): 2,326 to 4,687 s each on 16 vCPUs (AMD EPYC).", "a step, with no result: 6,052 s on 16 vCPUs (AMD EPYC).", "r²SCAN+rVV10 force constants in VASP, 4 runs (99 to 102 atoms): 972 to 1,205 s each on 16 vCPUs (AMD EPYC, Intel Xeon).", "r²SCAN+rVV10 elastic constants in VASP, 6 runs (99 to 102 atoms): 1,638 to 4,924 s each on 16 vCPUs (AMD EPYC).", "HSE06 levels in VASP, 4 runs (99 to 102 atoms): 317 to 794 s each on 16 vCPUs (AMD EPYC, Intel Xeon).", "r²SCAN optical spectrum in VASP, 4 runs (99 to 102 atoms): 890 to 2,234 s each on 16 vCPUs (AMD EPYC)."]}